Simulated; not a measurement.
{"formula": "K2V8O21", "space_group": "C2/m", "property": "orbital make-up of the electronic states", "method": {"name": "r²SCAN, with Löwdin's projections of the states", "program": "our DFT code", "known_error": "In our tests on 61 crystals, our DFT code and VASP agreed within 0.05 eV on a centre and 1 point on a share nine times in ten, but another choice of orbitals often changes a share by 10 to 60% of itself, and typically moves a centre by 0.1 eV, or by 0.3 for an early metal's d and 0.7 for a metal's p."}, "notes": ["Our DFT code projects the states on free atoms' orbitals, made orthogonal by Löwdin's method, and our own script averages over energy, so counts and shares are approximate.", "A shell's centre is the mean energy of the middle 80% of its filled states, over all its element's atoms, and its marks are the means around their 10% and 90% points. Its count includes its share of the bonds, so a formally empty shell has one too.", "What a shell has below the lowest energy that is counted, as in the 2s bands of N, O and F, is left out, so its count can be short.", "Energies are from the valence-band top, and states are counted down to −12 eV, or −17 for K 3p. A shell may have gaps between its marks, so its centre is a mean and needn't be a level. Weight in a distant band can pull a mark far out, and the centre too.", "The shares of the highest filled and the lowest empty state are means over any states that are degenerate with them. Those within 0.3 eV can differ, since a flatter band nearby can outweigh that state.", "The rest of the states lies in shells that aren't named, such as most elements' outer s, or in no orbital, as between the atoms. Most metals' empty p shells aren't projected on, so their neighbours' counts and shares take in part of that weight.", "The remaining notes are on the crystal's structure and ground state.", "The gap in r²SCAN is typically 20 to 30% too narrow, by our tests."], "values": {"filled_shells": {"K 3p": {"electrons_per_atom": 6.0, "centre_eV": -11.14, "lower_mark_eV": -11.4, "upper_mark_eV": -11.1}, "V 3d": {"electrons_per_atom": 2.9, "centre_eV": -3.48, "lower_mark_eV": -5.0, "upper_mark_eV": -1.7}, "O 2p": {"electrons_per_atom": 4.7, "centre_eV": -2.56, "lower_mark_eV": -4.7, "upper_mark_eV": -0.7}}, "shares_within_0.3_eV_of_the_valence_band_top_percent": {"O 2p": 92, "V 3d": 7, "the rest": 1}, "shares_within_0.3_eV_of_the_conduction_band_bottom_percent": {"V 3d": 92, "O 2p": 8, "the rest": 1}, "shares_of_the_highest_filled_state_percent": {"O 2p": 92, "V 3d": 7, "the rest": 1}, "shares_of_the_lowest_empty_state_percent": {"V 3d": 95, "O 2p": 4}}, "structure": {"cell": {"a": 15.081, "b": 3.552, "c": 14.81, "beta": 91.24}, "sites": [["K", "4i", 0.4732, 0, 0.6881], ["V", "4i", 0.0896, 0, 0.9243], ["V", "4i", 0.1683, 0, 0.5208], ["V", "4i", 0.189, 0, 0.7289], ["V", "4i", 0.3117, 0, 0.9274], ["O", "2a", 0, 0, 0], ["O", "4i", 0.044, 0, 0.8254], ["O", "4i", 0.0943, 0, 0.442], ["O", "4i", 0.1127, 0, 0.6221], ["O", "4i", 0.1941, 0, 0.0342], ["O", "4i", 0.2132, 0, 0.8587], ["O", "4i", 0.2846, 0, 0.6865], ["O", "4i", 0.2912, 0, 0.4725], ["O", "4i", 0.3387, 0, 0.261], ["O", "4i", 0.3831, 0, 0.0492], ["O", "4i", 0.3876, 0, 0.8557]], "relaxed_in": "r²SCAN", "starting_structure": "a calculated one from the Materials Project"}, "ground_state": {"method": "r²SCAN", "program": "our DFT code", "energy_above_hull_meV_per_atom": 6, "magnetic_order": "none"}, "notes_on_the_results": {"notes": ["The highest energy at which K 3p holds most of the states is −11.04 eV, and the next band begins 5.40 eV above that."]}, "run_times": {"this_property": ["Our DFT code, r²SCAN single point with density of states (31 atoms, 147 k-points, 1,024-point k-mesh for the density of states): 1.8 min on 16 vCPUs (AMD EPYC)."]}}